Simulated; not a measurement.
{"subject": "Diffusion of one Ni adatom at an A step (with a square microfacet) of Ru(0001)", "series": ["Adatoms at an A step (with a square microfacet) of Ru(0001), in which the adatom changes", "Ni adatoms at an A step (with a square microfacet) of metals' close-packed faces, in which the substrate's metal changes"], "substrate": "The cell has Ru₁₀₈ and one adatom, in 8.07 × 19.12 Å at 90°, and is 24.5 Å high. It was cut from the hcp crystal (a = 2.691 Å in PBEsol, and r²SCAN+rVV10's c/a of 1.577), with close-packed rows along x, and its lowest 54 atoms are held. The slab is the vicinal (1 0 -1 8) face, whose straight steps have no kinks and lie only four or five rows apart. The clean slab was relaxed in each semilocal method, also from one random shake, which found nothing lower by over 0.02 eV. No other reconstruction was tried, whatever the real face does.", "method": {"PBEsol": "Plane-wave PAW in the DFT code, with a cutoff of 420 eV (the middle of a smooth one), 4 × 2 k-points shifted off Γ, Gaussian smearing of 0.15 eV extrapolated to zero, and a dipole correction. Sites and saddles were run without spin, unless a test of each found a lower magnetic state. Each site and saddle is converged to 0.03 eV/Å on DFT's own forces, and each saddle's DFT curvature along its path is negative or nearly zero, unless a doubt says otherwise. Forces had an SCF tolerance of 1e-6 eV an atom, which is looser than the default. Each energy had the default, and the program's search for lower electronic states. In a magnetic slab that search keeps the order of the slab's moments.", "r²SCAN+rVV10": "Converged in the same way at its own lattice constant (+0.2%), with a cutoff of 510 eV. Its points began at PBEsol's, and it had no search of its own for other sites or paths.", "RPBE": "Converged in the same way at its own lattice constant (+1.6%), with a cutoff of 420 eV. Its points began at PBEsol's, and it had no search of its own for other sites or paths.", "search": "The learned potential PET-OMat-S v1.0.0 and then PET-OMAD-S v1.0.0, corrected to this case's 39 PBEsol points, proposed the structures. From 18 unlike places it found 8 sites and traced 4 paths between sites, and 3 exchanges with one surface atom, of which DFT followed the lowest if it came within about 0.6 eV of the hops. Every energy here is DFT's, but which sites a saddle joins, and the stability of each point in other directions, rest on that corrected potential.", "left_out": "The energies have no zero-point or thermal part, and no spin–orbit coupling. The cell is neutral, and the surface has no defects but those named."}, "known_errors": ["Against 5 measured barriers along steps, r²SCAN+rVV10's median error is 35% (0.27 eV), and against 10 measured Ehrlich–Schwoebel barriers it is 0.15 eV (120% of their mean size), with 0.68 eV the worst. PBEsol's are 39% and 136%, and RPBE's 30% and 98%. Always guessing the median measured value would err by 18% and 0.05 eV (44%), so both miss our marks. It was noticed afterwards that one measured descent probably counts from a trap at the step's brink. Counted so, r²SCAN+rVV10's median error falls to 0.10 eV (85%), which still misses. Real steps have kinks, at which descent can be easier. On flat faces, mostly of metals, r²SCAN+rVV10's barriers have a median error of 26% against 87 measurements, which misses our mark of 20%.", "Against 26 measured adsorption energies of metal atoms, nearly all on metals, r²SCAN+rVV10's median error is 26% (0.53 eV; always guessing the measured median gives 15%), and it binds too strongly in 21. That misses our mark of 10%.", "A harder search from other starts, begun on another potential, was made for 7 random cases of this sort (1 slower one had not ended, and may do worse). It changed none of 27 barriers by over 0.03 eV, and 1 more had a value in only one of the searches. Rearranged structures are only met by chance, and it met one over 0.1 eV below the usual search's lowest in none of those cases.", "In 4 random cases at steps, one more layer with a finer k-mesh and more vacuum changed barriers by a mean of 0.02 eV (4% of their mean size) and at most 0.05 eV, and adsorption energies by a mean of 0.01 eV (1% or less of their mean size) and at most 0.01 eV. It changed one case's Ehrlich–Schwoebel barriers by more, from +0.09 to -0.06 eV by a hop, and from -0.07 to -0.16 by exchange. Wider terraces weren't tried. "], "meanings": "An adsorption energy is from the clean slab and the free atom, and is negative where the atom binds. The terrace's hop runs along the step, between the first and second rows behind the edge's own. A barrier for descending counts from the lowest site at the brink, or from the terrace's if the brink has none. An Ehrlich–Schwoebel barrier is the descent's saddle less that of the terrace's hop. In an exchange the adatom takes the place of an atom of the edge, and pushes it out to the step's foot. Exchange on the terrace and along the foot isn't covered, though on some (100) faces it is the terrace's easier move.", "doubts": ["Some of these results are doubtful; see the notes after them."], "energies_eV": {"barrier for hopping on the terrace": {"PBEsol": 0.316, "r²SCAN+rVV10": 0.302, "RPBE": 0.271}, "barrier for hopping along the step's foot": {"PBEsol": 0.807, "r²SCAN+rVV10": 0.791, "RPBE": 0.686}, "barrier for descending by a hop": {"PBEsol": 0.702, "r²SCAN+rVV10": 0.628, "RPBE": 0.583}, "Ehrlich–Schwoebel barrier, by a hop": {"PBEsol": 0.47, "r²SCAN+rVV10": 0.449, "RPBE": 0.359}, "barrier for descending by exchange": {"PBEsol": 0.884, "r²SCAN+rVV10": 0.759, "RPBE": 0.834}, "Ehrlich–Schwoebel barrier, by exchange": {"PBEsol": 0.652, "r²SCAN+rVV10": 0.58, "RPBE": 0.61}, "energy at the step's foot, from the terrace": {"PBEsol": -0.974, "r²SCAN+rVV10": -0.953, "RPBE": -0.806}, "adsorption energy at the step's foot": {"PBEsol": -5.662, "r²SCAN+rVV10": -4.951, "RPBE": -4.362}}, "agreement_between_methods": ["The barrier for hopping along the step's foot spans 0.121 eV among these 3 methods, or 16% of their mean size.", "The adsorption energy at the step's foot spans 1.300 eV among these 3 methods, or 26% of their mean size.", "Of descent by a hop and descent by exchange, descent by a hop is lower in PBEsol, r²SCAN+rVV10 and RPBE.", "They agree on the sign of each energy that more than one of them gives."], "rates_per_second": {"about": "At 25, 100, 250 and 400 °C, for crossing one copy of that saddle from the site that its barrier counts from, by transition-state theory with no tunnelling or recrossing. Every method takes PBEsol's prefactors, which treat the adatom alone, on a held slab, as a quantum harmonic oscillator. The prefactors haven't been checked against measurements, and an error of 0.1 eV in a barrier changes a rate 49-fold at 25 °C and 5.6-fold at 400 °C.", "hopping on the terrace": {"prefactor": "3.5e12, 3.5e12, 3.5e12, 3.5e12 (from vibrations of 3.7, 3.8 and 6.8 THz at the site, and 4.1 and 6.8 THz across the saddle)", "PBEsol": "1.6e7, 1.9e8, 3.2e9, 1.5e10", "r²SCAN+rVV10": "2.8e7, 2.9e8, 4.3e9, 1.9e10", "RPBE": "9.3e7, 7.7e8, 8.6e9, 3.3e10", "fastest_over_slowest": "5.8, 4.1, 2.7, 2.2"}, "hopping along the step's foot": {"prefactor": "7.1e12, 7.1e12, 7.0e12, 7.0e12 (from vibrations of 4.4, 4.5 and 6.6 THz at the site, and 2.6 and 7.1 THz across the saddle)", "PBEsol": "1.6e-1, 8.9e1, 1.2e5, 6.3e6", "r²SCAN+rVV10": "3.0e-1, 1.5e2, 1.7e5, 8.4e6", "RPBE": "1.8e1, 3.8e3, 1.7e6, 5.1e7", "fastest_over_slowest": "1.1e2, 43, 15, 8.1"}, "descending by a hop": {"prefactor": "3.0e12, 3.0e12, 3.0e12, 3.0e12 (from vibrations of 3.2, 3.5 and 7.1 THz at the site, and 3.8 and 6.8 THz across the saddle)", "PBEsol": "4.1e0, 1.0e3, 5.2e5, 1.7e7", "r²SCAN+rVV10": "7.4e1, 1.0e4, 2.7e6, 6.0e7", "RPBE": "4.2e2, 4.0e4, 7.3e6, 1.3e8", "fastest_over_slowest": "1.0e2, 40, 14, 7.8"}, "descending by exchange": {"prefactor": "3.5e12, 3.5e12, 3.5e12, 3.5e12 (assumed to be that for hopping on the terrace, so these rates may be tenfold off or more)", "PBEsol": "4.0e-3, 4.0e0, 1.1e4, 8.4e5", "r²SCAN+rVV10": "5.2e-1, 2.0e2, 1.7e5, 7.3e6", "RPBE": "2.8e-2, 1.9e1, 3.2e4, 2.0e6", "fastest_over_slowest": "1.3e2, 49, 16, 8.6"}}, "sites_and_saddles_in_PBEsol": {"terrace site": {"nearest_neighbours_A": "3 Ru at 2.36", "distance_beyond_the_edge's_row_A": -2.97, "height_over_the_edge's_row_A": 1.73, "most_displaced_atom_of_the_slab": "Ru, by 0.10 Å", "adatom's_Bader_charge_e": 0.01, "adatom's_Hirshfeld_moment_muB": 0.0, "change_in_the_work_function_eV": -0.16, "atoms_around_the_adatom_A": "Ni 0.00 0.00 0.00; Ru -1.43 1.17 -1.46; Ru 1.43 1.17 -1.46; Ru 0.00 -1.26 -2.00; Ru 0.00 3.31 -1.02; Ru 2.69 -1.17 -2.00; Ru -2.69 -1.17 -2.00; Ru 0.00 0.80 -3.66"}, "saddle on the terrace": {"energy_over_the_terrace_site_eV": 0.316, "nearest_neighbours_A": "2 Ru at 2.31, 1 Ru at 2.76", "distance_beyond_the_edge's_row_A": -3.46, "height_over_the_edge's_row_A": 1.84, "most_displaced_atom_of_the_slab": "Ru, by 0.10 Å", "adatom's_Bader_charge_e": 0.02, "adatom's_Hirshfeld_moment_muB": 0.0, "change_in_the_work_function_eV": -0.18, "adatom's_rough_share_of_the_motion_along_the_path": 0.96, "atoms_around_the_adatom_A": "Ni 0.00 0.00 0.00; Ru -0.88 -0.74 -2.01; Ru 0.56 1.70 -1.46; Ru 1.83 -0.67 -1.96; Ru -2.17 1.62 -1.47; Ru 0.49 -2.93 -2.50; Ru 3.21 1.64 -1.49; Ru -0.84 1.31 -3.67; Ru -0.85 3.81 -1.03; Ru -3.55 -0.67 -2.00"}, "site at the brink": {"energy_over_the_terrace_site_eV": 0.084, "nearest_neighbours_A": "1 Ru at 2.37, 2 Ru at 2.39", "distance_beyond_the_edge's_row_A": -0.7, "height_over_the_edge's_row_A": 1.83, "most_displaced_atom_of_the_slab": "Ru, by 0.05 Å", "adatom's_Bader_charge_e": -0.01, "adatom's_Hirshfeld_moment_muB": 0.0, "change_in_the_work_function_eV": -0.16, "atoms_around_the_adatom_A": "Ni 0.00 0.00 0.00; Ru 0.00 -1.11 -2.10; Ru 1.36 1.14 -1.61; Ru -1.36 1.13 -1.61; Ru 2.69 -1.05 -2.08; Ru -2.70 -1.05 -2.08; Ru 0.00 0.90 -3.73"}, "saddle of the descent by a hop": {"energy_over_the_terrace_site_eV": 0.786, "nearest_neighbours_A": "2 Ru at 2.30", "distance_beyond_the_edge's_row_A": 0.87, "height_over_the_edge's_row_A": 1.66, "most_displaced_atom_of_the_slab": "Ru, by 0.05 Å", "adatom's_Bader_charge_e": -0.01, "adatom's_Hirshfeld_moment_muB": 0.0, "change_in_the_work_function_eV": -0.13, "adatom's_rough_share_of_the_motion_along_the_path": 0.97, "atoms_around_the_adatom_A": "Ni 0.00 0.00 0.00; Ru -1.38 -0.48 -1.78; Ru 1.38 -0.48 -1.78; Ru 0.00 -2.61 -2.27; Ru 0.00 -0.66 -3.92; Ru 1.35 1.62 -3.39; Ru -1.35 1.62 -3.39"}, "saddle of the descent by exchange": {"energy_over_the_terrace_site_eV": 0.968, "nearest_neighbours_A": "1 Ru at 2.24, 1 Ru at 2.33, 1 Ru at 2.49, 1 Ru at 2.66", "distance_beyond_the_edge's_row_A": -0.49, "height_over_the_edge's_row_A": 1.06, "most_displaced_atom_of_the_slab": "Ru, by 1.34 Å, with its neighbours 1 Ni at 2.24, 2 Ru at 2.36, 1 Ru at 2.67 Å", "adatom's_Bader_charge_e": -0.07, "adatom's_Hirshfeld_moment_muB": 0.0, "change_in_the_work_function_eV": 0.02, "adatom's_rough_share_of_the_motion_along_the_path": 0.5, "atoms_around_the_adatom_A": "Ni 0.00 0.00 0.00; Ru 1.20 1.78 -0.65; Ru -0.95 -1.59 -1.42; Ru -2.22 0.69 -0.88; Ru 1.78 -1.45 -1.34; Ru -0.88 0.53 -3.03; Ru 3.28 0.68 -0.87; Ru 1.77 0.54 -2.95; Ru 0.41 2.86 -2.59; Ru 0.43 -1.75 -3.55; Ru -3.60 -1.49 -1.41"}, "site at the step's foot": {"energy_over_the_terrace_site_eV": -0.974, "nearest_neighbours_A": "2 Ru at 2.41, 2 Ru at 2.55, 1 Ru at 2.63", "distance_beyond_the_edge's_row_A": 2.21, "height_over_the_edge's_row_A": -0.1, "most_displaced_atom_of_the_slab": "Ru, by 0.05 Å", "adatom's_Bader_charge_e": 0.0, "adatom's_Hirshfeld_moment_muB": 0.0, "change_in_the_work_function_eV": -0.02, "atoms_around_the_adatom_A": "Ni 0.00 0.00 0.00; Ru 1.38 -0.07 -1.98; Ru -1.38 -0.07 -1.98; Ru 1.33 -2.13 -0.39; Ru -1.33 -2.13 -0.39; Ru 0.00 2.16 -1.50; Ru 0.00 -2.38 -2.51; Ru 2.70 2.17 -1.53; Ru -2.70 2.17 -1.53; Ru 0.00 1.13 -3.88"}, "saddle along the step's foot": {"energy_over_the_terrace_site_eV": -0.167, "nearest_neighbours_A": "1 Ru at 2.27, 1 Ru at 2.55", "distance_beyond_the_edge's_row_A": 2.63, "height_over_the_edge's_row_A": -0.03, "most_displaced_atom_of_the_slab": "Ru, by 0.09 Å", "adatom's_Bader_charge_e": 0.04, "adatom's_Hirshfeld_moment_muB": 0.0, "change_in_the_work_function_eV": -0.06, "adatom's_rough_share_of_the_motion_along_the_path": 0.99, "atoms_around_the_adatom_A": "Ni 0.00 0.00 0.00; Ru 0.00 -0.46 -2.22; Ru 0.00 -2.49 -0.56; Ru 1.33 1.74 -1.66; Ru -1.33 1.74 -1.66; Ru -2.69 -0.46 -2.13; Ru 2.69 -0.46 -2.13; Ru 2.69 -2.55 -0.54; Ru -2.69 -2.55 -0.54; Ru -1.35 -2.77 -2.67; Ru 1.35 -2.77 -2.67"}}, "clean_surface": {"work_function_eV": {"PBEsol": 4.84, "r²SCAN+rVV10": 4.81, "RPBE": 4.54}, "largest_Hirshfeld_moment_of_an_atom_muB": {"PBEsol": 0.0, "r²SCAN+rVV10": 1.0, "RPBE": 0.0}}, "free_atom": {"moment_muB": {"PBEsol": 2.0, "r²SCAN+rVV10": 2.0, "RPBE": 2.0}}, "notes_on_the_results": {"doubts": ["For the saddle of the descent by a hop, the program warned in r²SCAN+rVV10 that it couldn't confirm the electronic state as the lowest.", "The clean slab is magnetic in r²SCAN+rVV10 (up to 1.00 μB on an atom), but not in PBEsol and RPBE. That magnetism may be an error of the functional, which its values then carry."]}, "run_times": ["r²SCAN+rVV10 relaxation of a bulk metal in the DFT code (2 atoms): 12 s on 8 vCPUs (AMD EPYC).", "r²SCAN+rVV10 relaxation of a clean slab (108 atoms): 6,406 s on 16 vCPUs (AMD EPYC).", "PBEsol relaxation of a bulk metal in the DFT code (2 atoms): 8 s on 8 vCPUs (AMD EPYC).", "PBEsol relaxation of a clean slab, 2 runs (108 atoms): 129 to 625 s each on 16 vCPUs (AMD EPYC).", "search for sites and paths on the learned potential PET-OMat-S v1.0.0 (109 atoms): 160 s on 8 vCPUs (Intel Xeon).", "PBEsol single points that steer the search in the DFT code, 7 runs (109 atoms): 392 to 1,099 s each on 16 vCPUs (AMD EPYC, AMD EPYC 9755, Intel Xeon, Intel Xeon 6975P-C).", "search for sites and paths on the learned potential PET-OMAD-S v1.0.0, corrected to the DFT points so far, 3 runs (109 atoms): 254 to 458 s each on 8 vCPUs (AMD EPYC).", "PBEsol points that settle a minimum, and its search for lower states, in the DFT code, 3 runs (109 atoms): 497 to 1,016 s each on 16 vCPUs (AMD EPYC, Intel Xeon).", "PBEsol points that settle a saddle, and its search for lower states, in the DFT code, 4 runs (109 atoms): 580 to 3,740 s each on 16 vCPUs (AMD EPYC, Intel Xeon).", "PBEsol single point of a clean slab, with the search for lower states, in the DFT code (108 atoms): 435 s on 16 vCPUs (AMD EPYC).", "PBEsol states of a free atom in the DFT code (1 atoms): 58 s on 8 vCPUs (AMD EPYC).", "PBEsol single points for the adatom's vibrations in the DFT code, 6 runs (109 atoms): 357 to 1,092 s each on 16 vCPUs (AMD EPYC, Intel Xeon).", "single point of the clean slab, with no result as it ran out of memory: 6,578 s on 16 vCPUs (Intel Xeon).", "r²SCAN+rVV10 single point of a clean slab, with the search for lower states, in the DFT code (108 atoms): 8,315 s on 32 vCPUs (AMD EPYC 9755).", "r²SCAN+rVV10 states of a free atom in the DFT code (1 atoms): 150 s on 8 vCPUs (AMD EPYC).", "r²SCAN+rVV10 points that settle a minimum, and its search for lower states, in the DFT code, 3 runs (109 atoms): 5,472 to 15,319 s each on 32 vCPUs (Intel Xeon).", "r²SCAN+rVV10 points that settle a saddle, and its search for lower states, in the DFT code, 4 runs (109 atoms): 10,133 to 12,774 s each on 32 vCPUs (AMD EPYC, AMD EPYC 9755, Intel Xeon).", "RPBE relaxation of a bulk metal in the DFT code (2 atoms): 8 s on 8 vCPUs (AMD EPYC).", "RPBE relaxation of a clean slab, 2 runs (108 atoms): 229 to 538 s each on 16 vCPUs (AMD EPYC).", "RPBE single point of a clean slab, with the search for lower states, in the DFT code (108 atoms): 675 s on 16 vCPUs (AMD EPYC).", "RPBE states of a free atom in the DFT code (1 atoms): 18 s on 8 vCPUs (AMD EPYC).", "RPBE points that settle a minimum, and its search for lower states, in the DFT code, 3 runs (109 atoms): 518 to 1,791 s each on 16 vCPUs (AMD EPYC, Intel Xeon).", "RPBE points that settle a saddle, and its search for lower states, in the DFT code, 4 runs (109 atoms): 749 to 2,784 s each on 16 vCPUs (AMD EPYC, AMD EPYC 9755, Intel Xeon 6975P-C)."]}